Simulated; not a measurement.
{"formula": "MgSO4·H2O", "space_group": "C2/c", "property": "point defect", "of": {"defect": "Zn on Mg's site"}, "method": {"name": "r²SCAN supercell at one k-point, searched from several starting structures in PBEsol, corrected for its size, and set against HSE06's band edges", "program": "VASP 6.6.1, with our DFT code for the band edges and the permittivity, and pydefect 0.10.1 for the correction"}, "notes": ["Charges from +2 to −2 were calculated, in a supercell of 90 atoms whose images lie 10.3 Å apart. There, at one mean-value k-point, away from Γ, VASP relaxed 17 defect structures with PBEsol, and then, with r²SCAN, the best at each charge that the defect held. A relaxation stops, often at its first step in the second functional, once it is predicted to gain under 4 meV more in the first or 8 meV in the second, and that gain is counted. One that runs out of steps may have up to 50 meV left. The size correction (after Kumagai and Oba) uses a static permittivity of 4.5 to 7.8 by axis.", "The remaining notes are on the crystal's structure and ground state.", "The gap in r²SCAN is typically 20 to 30% too narrow, by our tests."], "caution": "Some of these results are doubtful; see the notes after them.", "structure": {"cell": {"a": 6.783, "b": 7.775, "c": 7.507, "beta": 116.09}, "sites": [["Mg", "4c", 0.25, 0.25, 0], ["H", "8f", 0.0875, 0.0439, 0.7057], ["S", "4e", 0, 0.4113, 0.25], ["O", "4e", 0, 0.8812, 0.25], ["O", "8f", 0.0259, 0.3037, 0.1013], ["O", "8f", 0.1972, 0.477, 0.8466]], "relaxed_in": "r²SCAN", "starting_structure": "a measured one from the Crystallography Open Database"}, "values": {"host_band_gap_eV": 7.67, "stable_charges": [0, -2], "transition_levels": [{"charges": "0/-2", "above_valence_band_eV": 7.11, "below_conduction_band_eV": 0.56}], "formation_energy_with_fermi_level_at_valence_band_top_eV": {"0": 0.1, "-1": 7.55, "-2": 14.31}, "formation_energy_with_fermi_level_in_mid_gap_eV": 0.1, "growth_for_these_energies": {"favours_the_defect": "most", "chemical_potentials_from_elements_at_0_K_eV": {"Zn": -2.17, "Mg": -5.51}, "in_equilibrium_with": ["solid ZnSO₄·H₂O from the Materials Project"]}}, "ground_state": {"method": "r²SCAN", "program": "our DFT code", "energy_above_hull_meV_per_atom": 0, "magnetic_order": "none"}, "notes_on_the_results": {"notes": ["Aligned by the mean electrostatic potential, HSE06's valence-band top lies 0.86 eV below r²SCAN's, and its conduction-band bottom 0.39 eV above r²SCAN's, whose gap is 6.43 eV with the supercell's settings. Unless it is said below, a deep level stays put while those edges move, so its depth changes by that edge's shift.", "The level (0/−2) takes more than one electron at once (negative U), and there the charge −1 lies 0.35 eV higher.", "At a charge of 0, it has 6 O at 2.05 to 2.18 Å, where Mg had 6 O at 2.02 to 2.15 Å. At a charge of −2, it has 5 H at 2.38 to 3.27 Å, 5 O at 2.39 to 2.82 Å, 1 Mg at 2.75 Å and 2 S at 3.27 to 3.36 Å, where Mg had 6 O at 2.02 to 2.15 Å, 5 H at 2.55 to 3.21 Å and 2 S at 3.25 to 3.28 Å (of which 1 O is now 2.94 Å away), and lies 0.8 Å off the site, and one O atom has moved 1.4 Å away from the defect's site. At a charge of +1 the defect has the localised hole. It is shared by two O, which close from 2.40 to 2.24 Å and hold 45% and 42% of its orbital.", "The following capture's numbers are only for information, and aren't settled, since the energy of one of its two charges isn't. At a charge of +1 the defect can capture an electron from the conduction-band bottom, which frees 6.71 eV. The atoms then move, by 2.4 amu^½ Å in mass-weighted distance, and give 1.38 eV to phonons, so the emission peaks at 5.33 eV. Of that relaxation, 0.46 eV is the correction for the cell's size, mostly for the ions' polarisation beyond it. The motion and its forces are only those within the cell. By the forces that set off that motion, the phonons' mean energy is 92 meV, and so the Huang–Rhys factor is 15. That makes the band 0.84 eV wide at half its height in the cold, and 0.86 eV at 300 K. The two states' parabolas cross 5.1 eV up, which is the classical barrier to capture without light. Any error in HSE06's gap passes into these energies.", "A hole traps itself beside it by 0.96 eV, and in the perfect crystal by 0.91 eV, so the defect hardly binds it, and the energy and levels at a charge of +1 aren't counted.", "These numbers aren't settled, and are only for information. With the Fermi level at the valence-band top, the formation energy came out at −0.86 eV at a charge of +1. A localised carrier's energy is from an orbital of the distorted cell without it, and moves with its band edge from r²SCAN to HSE06. Counted from the valence-band top, the runs put the level (+1/0) at 0.96 eV.", "H₂ and O₂ are taken as no richer than at 1000 K and 1 bar, and all else is at 0 K. With the Fermi level less than 0.52 eV below the conduction-band bottom its energy is below zero, so it would form until it had pushed the Fermi level back.", "By this method, the last electron at a charge of −2 is bound hardly more deeply, if at all, than one that traps itself in the perfect crystal, which gains 1.96 eV with its self-interaction avoided. So it may belong or pass to the host, and that charge may not be stable. An electron that might trap itself beside it wasn't sought. Only the nearest neighbours are listed, so longer bonds may be left out. HSE06 often makes so wide a gap too narrow, by a few tenths of an eV or, in the widest, by over 2 eV, so levels may lie further from one edge or both than is given, and one just inside the true gap may be missed. The edges' error also passes into the formation energies of charged states, and of those with a shallow or localised carrier."], "on_the_method": {"known_error": "This sort of defect wasn't checked systematically, but donors' levels deeper than 0.1 eV were 0.4 eV from measured ones on average, and anion vacancies' 0.6 eV; formation energies were 0.5 eV off for Schottky and Frenkel pairs, nearly all in halides, and a like calculation of neutral oxygen vacancies was 0.8 eV off."}}, "run_times": {"this_property": ["Our DFT code, r²SCAN single point (18 atoms, 63 k-points): 14 s on 4 vCPUs (Intel Xeon).", "Our DFT code, HSE06 single point (18 atoms, 30 k-points): 28 s on 16 vCPUs (Intel Xeon).", "Our DFT code, r²SCAN single point with band energies (18 atoms, 135 k-points, bands at 4 k-points): 21 s on 4 vCPUs (Intel Xeon).", "Our DFT code, r²SCAN DFPT Γ-point phonons, permittivity and Born charges with their ground state (18 atoms, 63 k-points, further k-points of its own for the field's response): 24 s on 16 vCPUs (AMD EPYC).", "pydefect, finite-size charge corrections, 23 runs: 2 to 3 s each on 4 vCPUs (AMD EPYC), summing to 51 s.", "Its runs, timed or not, include those on the perfect crystal, and any on an element, but not those behind its hull of competing phases."]}}